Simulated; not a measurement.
{"formula": "ScAu2Sb", "space_group": "P4/mmm", "property": "Mössbauer parameters", "of": {"nucleus": "197Au"}, "method": {"name": "r²SCAN", "program": "dft", "known_error": "Those of linear gold(I) were 11 to 38% too small, and those of square-planar gold(III) up to 1.9 mm/s off, most of all where the measured one is near zero."}, "notes": ["Spin–orbit coupling is left out, which can move the gradients at and beside Au and Sb. In our tests it moved some heavy elements' by next to nothing, and Bi's in Bi₂Se₃ by over half."], "structure": {"cell": {"a": 4.142, "c": 4.634}, "sites": [["Sc", "1a", 0, 0, 0], ["Au", "2e", 0, 0.5, 0.5], ["Sb", "1c", 0.5, 0.5, 0]], "relaxed_in": "r²SCAN", "starting_structure": "a calculated one from the Alexandria database"}, "values": {"sites": {"Au": {"isomer_shift_mm_per_s": null, "quadrupole_splitting_mm_per_s": -0.73, "Vzz_1e21_V_per_m2": -6.53, "asymmetry": 0.59, "Vzz_axis": "at right angles to c"}}}, "ground_state": {"method": "r²SCAN", "program": "dft", "energy_above_hull_meV_per_atom": 129, "magnetic_order": "none"}, "notes_on_the_results": {"notes": ["The parameters are for atoms at rest. Velocities are for the γ ray of 77.3 keV. The splitting has the sign of eQVzz, for the ground level's tabulated quadrupole moment Q of +547 mb (Stone, IAEA, INDC(NDS)-0833, 2021).", "At Au the isomer shift comes out as +1.89 mm/s.", "By Löwdin's projections in the DFT code, Au's d orbitals hold 9.71 electrons, and dxy + dx²−y² − (dxz + dyz)/2 − dz² is +0.01, with z along the axis of Vzz. These counts move charge from anions to cations, so they compare only between sites with like neighbours, and to about 0.03 electron. A positive imbalance makes Vzz more positive, but uneven p orbitals, which aren't counted, often outweigh it.", "The isomer shift is against a source in Pt, from the density at the nucleus by a straight line that is fitted to the measured shifts of 12 sites. It misses those by nearly a fifth of their range, so the shift isn't given as a value."]}, "run_times": {"this_property": ["r²SCAN single point with electric field gradients (4 atoms, 12,274 k-points): 2.4 min on 4 vCPUs (Intel Xeon).", "r²SCAN single point with electric field gradients on a coarser k-mesh as a check (4 atoms, 4,704 k-points): 23 s on 4 vCPUs (Intel Xeon).", "r²SCAN single point (4 atoms, 2,592 k-points): 21 s on 4 vCPUs (AMD EPYC).", "Together these used 13 vCPU-minutes."]}}